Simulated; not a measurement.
{"material": "amorphous Tm₀.₈Al₀.₂O₁.₀₉N₀.₂₇ on GaN", "family": "amorphous insulators on GaN and silicon carbide", "design": {"channel": "GaN", "host": "Tm", "guest": "Al", "share": 0.2, "nitrogen": 0.2}, "what": "one cell of amorphous Tm₀.₈Al₀.₂O₁.₀₉N₀.₂₇", "formula": "Al9Tm35N12O48", "method": "Quenched from the melt with the learned potential PET-MAD, which also gave the vibrations, and relaxed with its cell in r²SCAN (our DFT code). The gap with vibrations is from one snapshot, so its difference from the gap at rest is noisy. A gap is at Γ. It passes over one filled level for every 20 anions, and up to as many empty ones that are spread over fewer than ten atoms. The optical permittivity is from r²SCAN in VASP.", "check_against_measurements": {"summary": "Barriers for holes were compared with 18 photoemission values from three groups, mostly of simple oxides on GaN. A change of insulator within one group's values was 0.63 eV off, against 1.03 eV for predicting no change, but among the metal oxides alone it was hardly better than predicting no change. Barriers for electrons failed the same check (1.6 eV off, no better than no change), and oxynitrides, the interface's own dipole and the other properties are unchecked.", "properties": {"barrier for holes": {"bar": "missed, with an error in a change of 0.63 eV, where 0.5 was allowed and predicting no change gives 1.03", "least_change_taken_as_resolved": "0.65 eV"}}, "failed": {"barrier for electrons": "an error in a change of 1.63 eV, against a bar of 0.50 and 1.60 for predicting no change"}}, "known_limit": "Against 12 measured cases on GaN and SiC, ten of this method's conduction edges were within about 0.8 eV, as often high as low. MgO's was about 3 eV too low, and that of an oxide of Al and Ti 1.5 eV too high. So a change in the barrier for electrons between insulators was no better than predicting none. Where our DFT code holds a lanthanide's 4f shell in the core, it uses pslibrary's PAW files with an added f projector. That projector was set by agreement with VASP, so a repeat in VASP isn't wholly independent.", "caveats": ["The learned potential treated Tm as Lu. DFT has Tm with its 4f shell in the core, so the edges leave out any 4f levels.", "By our own rule, a cell is partly crystallised if its cations' strongest Bragg peak is over half a perfect crystal's. Glassy ones have 0.15 to 0.4 of it, and some lie between.", "The hybrid's gaps of these glasses can miss those of real films by about 2 eV either way. Silica's is 9.9 eV against a measured 8.9 (Afanas'ev and Stesmans, 2000), and MgO's barriers on GaN are 2.3 eV for holes and 0.1 for electrons, against a measured 1.2 and 2.8 (Supardan and colleagues, 2019)."], "quench_ps": 14.1, "partly_crystallised": false, "density_g_cm3": 8.426, "optical_permittivity_zz": 4.156, "gap_ev": {"r2scan": 3.188, "hse06": 3.98, "dielectric_dependent_pbe0": 4.63, "dielectric_dependent_pbe0_with_vibrations": 4.335}, "cations": {"Al": {"anions_around": 4.333, "median_bond_angstrom": 1.855}, "Tm": {"anions_around": 6.286, "median_bond_angstrom": 2.246}}, "largest_force_left_ev_angstrom": 0.031, "structure_from_learned_potential": {"lattice_angstrom": [[11.164, 0.0, 0.0], [0.0, 11.164, 0.0], [0.0, 0.0, 11.164]], "sites_fractional": [["O", 0.4144, 0.2973, 0.0898], ["Al", 0.4275, 0.9425, 0.2089], ["Tm", 0.6988, 0.5708, 0.5102], ["O", 0.5985, 0.4383, 0.3609], ["Al", 0.6831, 0.8841, 0.5642], ["Tm", 0.1687, 0.9909, 0.9714], ["O", 0.4168, 0.0186, 0.8635], ["Al", 0.7302, 0.2115, 0.0691], ["O", 0.0674, 0.84, 0.0577], ["O", 0.9431, 0.5938, 0.0936], ["Tm", 0.1691, 0.9078, 0.2489], ["O", 0.8804, 0.5536, 0.4506], ["N", 0.0919, 0.5221, 0.6092], ["O", 0.7587, 0.3551, 0.5488], ["Tm", 0.8628, 0.8855, 0.8179], ["Tm", 0.433, 0.6766, 0.0229], ["O", 0.6497, 0.8603, 0.8188], ["O", 0.8077, 0.9558, 0.6432], ["Tm", 0.899, 0.9199, 0.1127], ["O", 0.4746, 0.6778, 0.8183], ["O", 0.996, 0.7481, 0.7934], ["Tm", 0.2928, 0.414, 0.4956], ["O", 0.7718, 0.7596, 0.5069], ["Tm", 0.9715, 0.4328, 0.9837], ["N", 0.7556, 0.5891, 0.6916], ["O", 0.6161, 0.6024, 0.0156], ["O", 0.1313, 0.7325, 0.3109], ["O", 0.0681, 0.0042, 0.3785], ["O", 0.2363, 0.835, 0.8609], ["O", 0.1402, 0.2987, 0.4424], ["Tm", 0.2681, 0.5835, 0.2464], ["Tm", 0.4217, 0.1194, 0.0265], ["Tm", 0.3406, 0.165, 0.749], ["O", 0.7962, 0.5055, 0.9343], ["O", 0.8977, 0.8159, 0.2865], ["N", 0.3629, 0.903, 0.3521], ["O", 0.6616, 0.3422, 0.146], ["Tm", 0.5578, 0.3161, 0.5516], ["O", 0.8753, 0.2581, 0.0056], ["Tm", 0.4664, 0.2934, 0.2752], ["Tm", 0.961, 0.6287, 0.2807], ["O", 0.2536, 0.181, 0.9296], ["O", 0.2681, 0.3633, 0.7201], ["O", 0.9475, 0.1645, 0.5581], ["O", 0.5122, 0.0842, 0.223], ["Tm", 0.5564, 0.4131, 0.0005], ["Al", 0.1174, 0.433, 0.7469], ["O", 0.6349, 0.1989, 0.4001], ["Tm", 0.1207, 0.6985, 0.9472], ["Tm", 0.7602, 0.137, 0.5679], ["Al", 0.6733, 0.066, 0.2872], ["O", 0.7357, 0.6171, 0.2189], ["Tm", 0.4347, 0.0447, 0.5064], ["Tm", 0.9318, 0.6515, 0.6394], ["N", 0.5292, 0.1565, 0.663], ["Tm", 0.6679, 0.6719, 0.8417], ["O", 0.3217, 0.5986, 0.4285], ["O", 0.0376, 0.0069, 0.8127], ["Tm", 0.9743, 0.2049, 0.1689], ["Tm", 0.1498, 0.8841, 0.6962], ["N", 0.577, 0.3731, 0.8045], ["N", 0.1021, 0.3514, 0.1261], ["O", 0.493, 0.8554, 0.0894], ["N", 0.523, 0.8799, 0.5845], ["Tm", 0.7553, 0.3235, 0.3155], ["Tm", 0.6424, 0.9456, 0.9903], ["O", 0.1045, 0.5158, 0.3455], ["O", 0.4012, 0.2498, 0.4562], ["Al", 0.126, 0.3697, 0.2903], ["O", 0.2842, 0.7684, 0.6128], ["O", 0.5774, 0.6776, 0.3836], ["Tm", 0.9694, 0.3842, 0.5117], ["Al", 0.6093, 0.2023, 0.8053], ["Tm", 0.7075, 0.8032, 0.3109], ["Al", 0.7818, 0.618, 0.0575], ["Tm", 0.4233, 0.4945, 0.7617], ["Tm", 0.7768, 0.4087, 0.7629], ["O", 0.4565, 0.5652, 0.186], ["O", 0.388, 0.4899, 0.9497], ["N", 0.7915, 0.1523, 0.211], ["Tm", 0.9297, 0.1691, 0.8362], ["Tm", 0.2519, 0.3612, 0.0016], ["O", 0.254, 0.6695, 0.0796], ["N", 0.9765, 0.3516, 0.7815], ["Tm", 0.9158, 0.9133, 0.4549], ["N", 0.7173, 0.9759, 0.4229], ["N", 0.6126, 0.1519, 0.967], ["O", 0.7928, 0.7675, 0.9879], ["O", 0.763, 0.1989, 0.7557], ["Al", 0.5868, 0.5673, 0.2679], ["Tm", 0.1238, 0.1251, 0.5063], ["O", 0.9477, 0.3305, 0.3214], ["O", 0.0307, 0.8029, 0.5586], ["O", 0.4649, 0.4763, 0.5777], ["Tm", 0.4223, 0.76, 0.4699], ["O", 0.1355, 0.5003, 0.8946], ["O", 0.704, 0.9338, 0.1763], ["Tm", 0.4333, 0.8586, 0.7566], ["Tm", 0.1608, 0.6698, 0.4955], ["O", 0.8321, 0.0104, 0.9542], ["O", 0.2945, 0.3906, 0.2923], ["O", 0.0524, 0.0456, 0.1241], ["O", 0.2996, 0.9942, 0.1216], ["N", 0.2631, 0.0447, 0.6208]]}, "structure_after_r2scan": {"lattice_angstrom": [[10.992, 0.018, 0.027], [0.018, 11.384, 0.013], [0.027, 0.013, 11.168]], "sites_fractional": [["O", 0.4119, 0.302, 0.0924], ["Al", 0.4274, 0.9492, 0.208], ["Tm", 0.6794, 0.5699, 0.5121], ["O", 0.6049, 0.4387, 0.3592], ["Al", 0.682, 0.8792, 0.5611], ["Tm", 0.1822, 0.9926, 0.9563], ["O", 0.3904, 0.0164, 0.8653], ["Al", 0.7284, 0.2058, 0.0777], ["O", 0.0728, 0.8623, 0.0673], ["O", 0.9496, 0.6073, 0.0872], ["Tm", 0.1778, 0.8832, 0.2369], ["O", 0.8609, 0.5469, 0.4364], ["N", 0.068, 0.535, 0.6209], ["O", 0.7758, 0.3355, 0.5512], ["Tm", 0.8627, 0.8929, 0.8219], ["Tm", 0.4275, 0.6753, 0.0223], ["O", 0.633, 0.8602, 0.8226], ["O", 0.8027, 0.9425, 0.6462], ["Tm", 0.9022, 0.9498, 0.1232], ["O", 0.4702, 0.6766, 0.8184], ["O", 0.9876, 0.7527, 0.7915], ["Tm", 0.3031, 0.4106, 0.5019], ["O", 0.7652, 0.753, 0.5066], ["Tm", 0.9729, 0.4366, 0.9912], ["N", 0.7508, 0.5785, 0.6927], ["O", 0.6138, 0.6055, 0.014], ["O", 0.1326, 0.7206, 0.3147], ["O", 0.0626, 0.0162, 0.3179], ["O", 0.2294, 0.8283, 0.8576], ["O", 0.1411, 0.301, 0.4588], ["Tm", 0.2655, 0.5742, 0.2502], ["Tm", 0.4178, 0.1283, 0.026], ["Tm", 0.3407, 0.161, 0.7424], ["O", 0.7948, 0.5046, 0.9403], ["O", 0.8982, 0.8164, 0.2819], ["N", 0.361, 0.9055, 0.3494], ["O", 0.6536, 0.3283, 0.1573], ["Tm", 0.5697, 0.3076, 0.5611], ["O", 0.8677, 0.2718, 0.022], ["Tm", 0.4727, 0.2946, 0.2764], ["Tm", 0.9547, 0.6307, 0.2793], ["O", 0.2584, 0.1941, 0.9218], ["O", 0.2695, 0.3854, 0.7132], ["O", 0.9568, 0.0992, 0.5291], ["O", 0.5124, 0.0867, 0.2271], ["Tm", 0.5635, 0.4146, 0.0046], ["Al", 0.1129, 0.4453, 0.7527], ["O", 0.638, 0.1943, 0.4038], ["Tm", 0.1062, 0.7063, 0.9565], ["Tm", 0.772, 0.1248, 0.5799], ["Al", 0.6753, 0.0639, 0.2912], ["O", 0.7373, 0.6184, 0.2129], ["Tm", 0.4488, 0.0425, 0.5026], ["Tm", 0.9148, 0.6689, 0.6349], ["N", 0.5367, 0.1478, 0.6693], ["Tm", 0.6664, 0.6748, 0.8412], ["O", 0.3217, 0.5926, 0.4335], ["O", 0.0357, 0.0022, 0.8073], ["Tm", 0.9874, 0.2056, 0.1715], ["Tm", 0.1444, 0.8843, 0.6893], ["N", 0.5824, 0.3636, 0.808], ["N", 0.1077, 0.3623, 0.1344], ["O", 0.4874, 0.8535, 0.0938], ["N", 0.5201, 0.8744, 0.5822], ["Tm", 0.7613, 0.3176, 0.3246], ["Tm", 0.6384, 0.9415, 0.9945], ["O", 0.0951, 0.5113, 0.3605], ["O", 0.4086, 0.2514, 0.464], ["Al", 0.1248, 0.3701, 0.3012], ["O", 0.2815, 0.7651, 0.6125], ["O", 0.5712, 0.6759, 0.3771], ["Tm", 0.9696, 0.4049, 0.5086], ["Al", 0.6183, 0.1974, 0.8109], ["Tm", 0.7061, 0.8011, 0.3091], ["Al", 0.7828, 0.6251, 0.0535], ["Tm", 0.4314, 0.4946, 0.7617], ["Tm", 0.7866, 0.403, 0.7693], ["O", 0.4556, 0.5592, 0.1846], ["O", 0.3934, 0.492, 0.9506], ["N", 0.801, 0.1422, 0.214], ["Tm", 0.9443, 0.1638, 0.8719], ["Tm", 0.2531, 0.3669, 0.9961], ["O", 0.2474, 0.6793, 0.0906], ["N", 0.9885, 0.3462, 0.8021], ["Tm", 0.9209, 0.9266, 0.444], ["N", 0.7136, 0.9718, 0.4244], ["N", 0.6114, 0.1476, 0.9714], ["O", 0.7887, 0.7686, 0.9808], ["O", 0.7771, 0.1907, 0.7649], ["Al", 0.5884, 0.5657, 0.266], ["Tm", 0.1364, 0.1171, 0.4731], ["O", 0.9563, 0.3235, 0.3268], ["O", 0.0312, 0.81, 0.5465], ["O", 0.4867, 0.4755, 0.5781], ["Tm", 0.4157, 0.7616, 0.4663], ["O", 0.1351, 0.5156, 0.8983], ["O", 0.703, 0.9355, 0.1795], ["Tm", 0.4315, 0.8562, 0.758], ["Tm", 0.1571, 0.6642, 0.5012], ["O", 0.8228, 0.0104, 0.96], ["O", 0.2948, 0.3879, 0.3029], ["O", 0.0346, 0.0876, 0.0402], ["O", 0.2977, 0.0018, 0.1216], ["N", 0.264, 0.0435, 0.6089]]}, "run_times": ["r²SCAN and HSE06 on the channel's crystal in our DFT code (4 atoms): 11 s on 16 vCPUs (Intel Xeon).", "melt, quench and vibrations of the glass with PET-MAD, 6 runs (104 atoms): 1,090 to 2,278 s each on 4 vCPUs (AMD EPYC, Intel Xeon).", "r²SCAN relaxation of the glass in our DFT code, 6 runs (104 atoms): 208 to 635 s each on 16 vCPUs (Intel Xeon).", "levels of the glass in our DFT code, once with HSE06 and twice with dielectric-dependent PBE0, 6 runs (104 atoms): 321 to 782 s each on 16 vCPUs (Intel Xeon).", "melt and quench of the insulator on the channel with PET-MAD, 10 runs (285 atoms): 879 to 3,126 s each on 16 vCPUs (AMD EPYC, Intel Xeon).", "r²SCAN relaxation of the stack in our DFT code, 10 runs (375 atoms): 431 to 1,145 s each on 16 vCPUs (Intel Xeon)."]}